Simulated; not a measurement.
{"formula": "Hf3ZrO", "space_group": "Pm-3m", "property": "relaxed structure and formation energy", "method": {"name": "r²SCAN", "program": "dft", "known_error": "On compounds other than oxides and halides in our tests, it missed measured formation enthalpies by 0.06 eV per atom and volumes by 1.6% on average. Its competing phases and elements may have used one too. Put on one zero, their energies agreed within 0.13 meV per atom in nine of ten, but about one magnetic run in fifty ended in another state."}, "notes": ["A learned potential took the relaxation's first steps, and DFT finished it. No distortion of lower symmetry was looked for, except any that an order of spins or orbitals brings, so the crystal may be unstable against one.", "The values with spin–orbit coupling rest on a further run, with no atom moved. All the others leave it out.", "The hull is built from a list of measured and predicted phases of these elements, in the same method. Most of those were relaxed by a learned potential and then loosely by DFT, which in a few left the potential's cell as it was.", "In our tests the cohesive energies of 22 transition metals missed by 0.4 eV per atom on average, and a compound carries its elements' errors in proportion.", "The states at the Fermi level are averaged over about 0.1 eV.", "The formation energy is relative to hcp Hf, ω-Zr (lower in r²SCAN than its usual form) and O₂ molecules.", "Our list of phases has no other structure of this formula, so none was compared."], "values": {"formation_energy_eV_per_atom": -1.113, "energy_above_hull_meV_per_atom": 88, "cohesive_energy_eV_per_atom": 6.64, "band_gap_eV": 0.0, "states_at_fermi_level_per_eV_per_atom": 0.63, "unenhanced_sommerfeld_coefficient_mJ_per_K2_per_mol_of_atoms": 1.47, "density_g_per_cm3": 11.63, "volume_Å3_per_atom": 18.36, "magnetic_order": "none", "formation_energy_with_spin_orbit_eV_per_atom": -1.112, "band_gap_with_spin_orbit_eV": 0.0, "states_at_fermi_level_with_spin_orbit_per_eV_per_atom": 0.64, "dimensions_of_bonding": 3, "is_polar": false, "nearest_neighbours_Å": {"Hf–O": 2.26, "Hf–Zr": 3.19}, "neighbours": {"Hf": "2 O at 2.26 Å (180° apart), 8 Hf at 3.19 Å and 4 Zr at 3.19 Å", "Zr": "12 Hf at 3.19 Å [cuboctahedron]", "O": "6 Hf at 2.26 Å [OHf₆ octahedron]"}, "lowest_mixture_of_other_formulas": [{"formula": "Hf6O", "space_group": "P-31c", "share_of_atoms": 0.7, "formation_energy_eV_per_atom": -0.865, "structure_is_by_analogy": true}, {"formula": "Zr2O", "space_group": "P-31m", "share_of_atoms": 0.3, "formation_energy_eV_per_atom": -1.985, "structure_is_from": "OQMD"}], "energy_above_that_mixture_meV_per_atom": 88}, "structure": {"cell": {"a": 4.511}, "sites": [["Hf", "3c", 0, 0.5, 0.5], ["Zr", "1a", 0, 0, 0], ["O", "1b", 0.5, 0.5, 0.5]], "relaxed_in": "r²SCAN", "before_relaxation": {"source": "a calculated one from the Alexandria database", "space_group": "Pm-3m", "cell": {"a": 4.517}, "sites": [["Hf", "3c", 0, 0.5, 0.5], ["Zr", "1a", 0, 0, 0], ["O", "1b", 0.5, 0.5, 0.5]]}}, "notes_on_the_results": {"notes": ["No lower state came from starting with parallel or opposed spins."]}, "run_times": {"relaxation_and_ground_state": ["The learned potential PET-MAD, first guess at the structure, which DFT may not use (5 atoms): 15 s on 4 vCPUs (AMD EPYC).", "r²SCAN single point, 10 runs: from 6 s (5 atoms, 500 k-points, light settings) to 24 s (10 atoms, 250 k-points, spin-polarised, light settings) on 4 vCPUs (AMD EPYC), summing to 1.8 min.", "r²SCAN relaxation (5 atoms, 500 k-points, 4 steps): 8 s on 4 vCPUs (AMD EPYC).", "r²SCAN single point with band energies (5 atoms, 500 k-points, bands at 118 k-points): 10 s on 4 vCPUs (AMD EPYC).", "r²SCAN single point with density of states (5 atoms, 256 k-points, 2,048-point k-mesh for the density of states): 7 s on 4 vCPUs (AMD EPYC).", "r²SCAN+SOC single point with density of states (5 atoms, 256 k-points, 2,048-point k-mesh for the density of states): 9 s on 16 vCPUs (AMD EPYC).", "Together these used 12 vCPU-minutes."]}}